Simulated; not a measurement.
{"formula": "Nb2PS10", "space_group": "P2_12_12", "property": "point defect", "of": {"defect": "Br on S's site", "site": ["S", "4c", 0.1902, 0.7238, 0.0713]}, "method": {"name": "HSE06 supercell at one k-point, with the atoms held where r²SCAN+rVV10 left them after a search in PBEsol, and corrected for its size", "program": "VASP 6.6.1, with our DFT code for the band gap and the permittivities, and pydefect 0.10.1 for the correction", "known_error": "Twenty donors' levels were 0.13 eV from measured ones on average, but the eight deeper than 0.1 eV were 0.3 off and the worst 1.2."}, "notes": ["Charges from +1 to −1 were calculated, in a supercell of 104 atoms whose images lie 14.4 Å apart. There, at one mean-value k-point, away from Γ, VASP relaxed 13 defect structures with PBEsol, and then, with r²SCAN+rVV10, the best at each charge that the defect held. A relaxation stops, often at its first step in the second functional, once it is predicted to gain under 4 meV more in the first or 8 meV in the second, and that gain is counted. One that runs out of steps may have up to 50 meV left. The size correction (after Kumagai and Oba) uses a static permittivity of 4.8 to 7.5 by axis. Of three sites it is on the one that is lowest at a charge of +1, by 0.30 and 0.44 eV in PBEsol. Its other charges were started only there, and on another site its levels may differ. Of the ten sites that S has, only three were calculated.", "Only the nearest neighbours are listed, so longer bonds may be left out.", "The remaining notes are on the crystal's structure and ground state.", "The gap in r²SCAN+rVV10 is typically 20 to 30% too narrow, by our tests."], "structure": {"cell": {"a": 12.991, "b": 13.84, "c": 7.195}, "sites": [["Nb", "4c", 0.0827, 0.2457, 0.4394], ["Nb", "4c", 0.2093, 0.748, 0.4314], ["P", "4c", 0.0571, 0.6539, 0.1226], ["S", "4c", 0.0601, 0.6187, 0.3997], ["S", "4c", 0.0663, 0.8128, 0.6464], ["S", "4c", 0.0655, 0.8765, 0.3901], ["S", "4c", 0.0716, 0.5327, 0.9455], ["S", "4c", 0.0736, 0.2718, 0.0804], ["S", "4c", 0.1508, 0.357, 0.6815], ["S", "4c", 0.1704, 0.1074, 0.596], ["S", "4c", 0.1902, 0.7238, 0.0713], ["S", "4c", 0.2001, 0.3869, 0.4196], ["S", "4c", 0.2211, 0.1325, 0.3328]], "relaxed_in": "r²SCAN+rVV10", "starting_structure": "a measured one from the Crystallography Open Database"}, "values": {"host_band_gap_eV": 2.36, "stable_charges": [1, -1], "further_charges_may_be_stable": true, "transition_levels": [{"charges": "+1/-1", "above_valence_band_eV": 0.74, "below_conduction_band_eV": 1.62}]}, "ground_state": {"method": "r²SCAN+rVV10", "program": "our DFT code", "energy_above_hull_meV_per_atom": 0, "magnetic_order": "none"}, "notes_on_the_results": {"notes": ["VASP then ran HSE06 on three of the defect's structures and on the perfect cell, with the atoms held. Those are the states that were stable in r²SCAN or might become so, and the hybrid hasn't tested any other charge. The valence-band top is the perfect cell's highest level, moved by r²SCAN's step from its k-point to the true top, and the gap of 2.4 eV is HSE06's by our DFT code.", "As the Fermi level rises through the gap, the defect's charge goes from +1 to −1. (+1/−1) lies 0.74 eV above the valence-band top and 1.62 eV below the conduction-band bottom. It takes more than one electron at once, but there the charge 0 lies 0.03 eV higher, so near that a negative U isn't shown.", "Counting from the valence-band top, the study from r²SCAN+rVV10's energies, in the same gap, has (+1/0) at 0.64 eV; (0/−1) at 0.74 eV.", "At a charge of +1, it has 1 P at 2.31 Å and 1 Nb at 2.81 Å, where S had 1 P at 2.02 Å and 1 Nb at 2.62 Å. At a charge of −1, it has 1 Nb at 2.66 Å and 2 S at 3.23 Å, where S had 1 P at 2.02 Å, 1 Nb at 2.62 Å and 2 S at 3.19 to 3.37 Å (of which 1 P is now 3.57 Å away), and one P atom has moved 1.5 Å away from the defect's site."]}, "run_times": {"this_property": ["Our DFT code, r²SCAN single point (52 atoms, 8 k-points): 29 s on 4 vCPUs (Intel Xeon 6975P-C).", "Our DFT code, r²SCAN single point (52 atoms, 32 k-points): 21 s on 16 vCPUs (AMD EPYC).", "Our DFT code, r²SCAN single point with band energies, 2 runs (52 atoms, 8 k-points): 4 s (bands at 36 k-points) and 5 s (bands at 52 k-points) on one H100 GPU.", "Our DFT code, r²SCAN single point with band energies, 4 runs (52 atoms): from 34 s (16 k-points, bands at 4 k-points) to 1.9 min (8 k-points, bands at 8 k-points) on 4 vCPUs, summing to 4.8 min.", "Our DFT code, HSE06 single point with band energies (52 atoms, 4 k-points, bands at 3 k-points): 6.0 min on 32 vCPUs (AMD EPYC).", "Our DFT code, r²SCAN DFPT Γ-point phonons, permittivity and Born charges with their ground state (52 atoms, 16 k-points, further k-points of its own for the field's response): 8.5 min on 16 vCPUs (AMD EPYC).", "pydefect, finite-size charge corrections, 14 runs: 2 to 4 s each on 4 vCPUs (AMD EPYC), summing to 41 s.", "Its runs, timed or not, include those on the perfect crystal, and the semilocal search for the defect's structures."]}}